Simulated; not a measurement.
{"formula": "K2Mn3S4", "space_group": "P2/c", "property": "refractive index and optical absorption", "method": {"name": "r²SCAN by independent particles, moved to HSE06's gap, without excitons, local fields, phonons or spin–orbit coupling", "program": "dft", "known_error": "We have no test on magnets, and in our tests on 54 other crystals with direct gaps over 1.2 eV, it missed the refractive index measured below the gap by 3% on average."}, "notes": ["In a magnet one shift for all transitions is crude, and those within an ion's own shell, which colour many such crystals, are missing.", "The onsets share the error of HSE06's gap. In our tests on eight chalcogenides of divalent manganese, HSE06 missed the measured gap by 0.3 eV on average, and was about 1 eV too narrow in the one oxide.", "The remaining notes are on the crystal's structure and ground state.", "r²SCAN can choose the wrong magnetic order, or give one to a crystal that really has none."], "caution": "The crystal's structure or ground state is in some doubt; see the notes after the results.", "values": {"refractive_index_at_long_wavelengths": 2.1, "electronic_permittivity": 4.41, "refractive_index_at_589_nm": 2.19, "refractive_index_at_589_nm_by_polarisation": {"perpendicular to the bc plane": 2.11, "along c": 2.22, "along b": 2.24}, "birefringence_at_long_wavelengths": 0.098, "birefringence_at_589_nm": 0.121, "abbe_number": 16, "onset_of_direct_absorption_at_1_per_μm_eV": 3.59, "onset_above_band_gap_eV": 0.23, "onset_of_direct_absorption_at_10_per_μm_eV": 3.98, "direct_absorption_at_589_nm_per_μm": 0, "efficiency_of_an_ideal_solar_cell_0.5_μm_thick_by_direct_absorption_percent": 1.0}, "structure": {"cell": {"a": 7.211, "b": 5.718, "c": 11.077, "beta": 112.48}, "sites": [["K", "2a", 0, 0, 0], ["K", "2e", 0, 0.4872, 0.25], ["Mn", "2f", 0.5, 0.7504, 0.25], ["Mn", "4g", 0.4994, 0.2499, 0.0134], ["S", "4g", 0.291, 0.0236, 0.8307], ["S", "4g", 0.2912, 0.4756, 0.5653]], "relaxed_in": "r²SCAN", "starting_structure": "a calculated one from the Materials Project"}, "ground_state": {"method": "r²SCAN", "program": "dft", "energy_above_hull_meV_per_atom": 0, "magnetic_order": "antiferromagnetic"}, "notes_on_the_results": {"notes": ["Every transition is moved up by 1.21 eV, which makes the least direct gap 3.45 eV, as in HSE06. The band gap in HSE06 is 3.36 eV, and without phonons nothing is absorbed between the two.", "The transition across r²SCAN's least direct gap, at Γ, is forbidden or nearly so: its Kane energy 2|p|²/m is under 0.01 eV. The first transition at that point whose mean Kane energy is 1 eV or more lies 0.76 eV higher.", "The polarisations' onsets lie close together: their spread, from where one reaches 1 per μm to where all do, is 0.01 eV.", "Up to 10 eV, the mean ε₂, smoothed, has peaks of 4.8 at 5.3 eV and 5.0 at 9.7 eV.", "The remaining notes are on the crystal's structure and ground state.", "Without a U, the gap in r²SCAN of a compound with moments on an open d shell can be several times too narrow."]}, "run_times": {"this_property": ["HSE06 single point with band energies (18 atoms, 18 k-points, bands at 6 k-points, spin-polarised): 76 s on 16 vCPUs (AMD EPYC).", "r²SCAN single point with independent-particle optics, 2 runs (18 atoms, 96 k-points, spin-polarised): 77 s (1 k-point for the optics, 61 empty bands) and 19 min (108 empty bands) on 16 vCPUs (AMD EPYC).", "Together these used 5.7 vCPU-hours."]}}